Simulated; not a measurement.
{"series": "Binding of C₂H₄NO₂⁻, to give Mn(II) with n × glycinate, at a net charge of +2 − n", "what_changes": "the number of ligands, n", "about": "These values are gathered from the members' own records, and the series may have further members that aren't given here. A pair of members is compared in the methods that have both. The methods disagree on it if two put it in opposite orders, each by more than any stated margin, and it's otherwise too close to tell if one is within that margin. Signs are counted likewise. A percentage is null where the mean size is within the margin. Agreement between methods doesn't show that they're right.", "quantities": [{"quantity": "log₁₀ K of binding, with 12 outer waters", "methods_and_checks": ["Single points in def2-TZVPD and SMD water, with any CCSD(T) in a local approximation (DLPNO) and near its basis limit, on B3LYP-D4's structures and vibrations of the lowest forms that a learned potential proposed, at 25 °C. Any CCSD(T) has ωB97M-V's outer waters. All methods share their arrangements, which scatter by about 6 kJ/mol a solute, so small differences between members may be chance. Against 553 binding constants that were measured, or follow from measured constants, ωB97M-V's values with 12 outer waters were 2.5 powers of ten off on average (50% of their mean size), with a mean error of +1.8. The other methods' average misses were: PBE0-D3(BJ) 3.3, r²SCAN-D4 2.9, CCSD(T) 2.5 (on 131). Between like-charged cases that differ only in the ion or the ligand, the 2741 changes were off by 67% of their measured mean size, and 92% of the 1754 of a power of ten or more had the right sign. Within one oxidation state, the 2708 changes were off by 67% of their measured mean size, and 92% of the 1736 of a power of ten or more had the right sign. The check of ωB97M-V, whose marks were 2 powers of ten, 50% and 85%, was missed."], "members": [{"member": "n = 1", "note": "[Mn(H₂O)₆]²⁺ + C₂H₄NO₂⁻ ⇌ [Mn(C₂H₄NO₂)(H₂O)₄]⁺ + 2 H₂O.", "ωB97M-V": 5.1, "PBE0-D3(BJ)": 6.2, "r²SCAN-D4": 4.9}, {"member": "n = 2", "note": "[Mn(C₂H₄NO₂)(H₂O)₄]⁺ + C₂H₄NO₂⁻ ⇌ [Mn(C₂H₄NO₂)₂(H₂O)₂] + 2 H₂O.", "ωB97M-V": 2.6, "PBE0-D3(BJ)": 2.7, "r²SCAN-D4": 1.3}], "agreement": {"margin": 0.5, "all methods": {"on_each_member's_sign": {"agree": 2, "disagree": 0}, "on_each_pair's_order": {"agree": 1, "disagree": 0}}, "PBE0-D3(BJ) against ωB97M-V": {"on_each_member's_sign": {"agree": 2, "disagree": 0}, "on_each_pair's_order": {"agree": 1, "disagree": 0}, "mean_difference": 0.6, "mean_absolute_difference_as_percent_of_the_mean_size": 15.6, "mean_absolute_difference_in_changes_between_members_as_percent_of_their_mean_size": 40.0}, "r²SCAN-D4 against ωB97M-V": {"on_each_member's_sign": {"agree": 2, "disagree": 0}, "on_each_pair's_order": {"agree": 1, "disagree": 0}, "mean_difference": -0.75, "mean_absolute_difference_as_percent_of_the_mean_size": 19.5, "mean_absolute_difference_in_changes_between_members_as_percent_of_their_mean_size": 44.0}}}, {"quantity": "log₁₀ K of binding, with no outer waters", "methods_and_checks": ["Single points in def2-TZVPD and SMD water, with any CCSD(T) in a local approximation (DLPNO) and near its basis limit, on B3LYP-D4's structures and vibrations of the lowest forms that a learned potential proposed, at 25 °C. Each species' form was chosen by ωB97M-V, allowing for outer waters, and so needn't be its lowest without them, or in another method. Against 553 binding constants that were measured, or follow from measured constants, ωB97M-V's values with no outer waters were 9.3 powers of ten off on average (185% of their mean size), with a mean error of +9.3. The other methods' average misses were: PBE0-D3(BJ) 10.0, r²SCAN-D4 10.1, LC-ωPBE-D3(BJ) 10.4, CCSD(T) 9.1 (on 188). Between like-charged cases that differ only in the ion or the ligand, the 2741 changes were off by 121% of their measured mean size, and 93% of the 1754 of a power of ten or more had the right sign. Within one oxidation state, the 2708 changes were off by 120% of their measured mean size, and 93% of the 1736 of a power of ten or more had the right sign. The check of ωB97M-V, whose marks were 2 powers of ten, 50% and 85%, was missed."], "members": [{"member": "n = 1", "note": "[Mn(H₂O)₆]²⁺ + C₂H₄NO₂⁻ ⇌ [Mn(C₂H₄NO₂)(H₂O)₄]⁺ + 2 H₂O.", "ωB97M-V": 10.6, "PBE0-D3(BJ)": 11.2, "r²SCAN-D4": 10.7, "LC-ωPBE-D3(BJ)": 11.9}, {"member": "n = 2", "note": "[Mn(C₂H₄NO₂)(H₂O)₄]⁺ + C₂H₄NO₂⁻ ⇌ [Mn(C₂H₄NO₂)₂(H₂O)₂] + 2 H₂O.", "ωB97M-V": 8.8, "PBE0-D3(BJ)": 9.2, "r²SCAN-D4": 8.8, "LC-ωPBE-D3(BJ)": 9.9}], "agreement": {"margin": 0.5, "all methods": {"on_each_member's_sign": {"agree": 2, "disagree": 0}, "on_each_pair's_order": {"agree": 1, "disagree": 0}}, "PBE0-D3(BJ) against ωB97M-V": {"on_each_member's_sign": {"agree": 2, "disagree": 0}, "on_each_pair's_order": {"agree": 1, "disagree": 0}, "mean_difference": 0.5, "mean_absolute_difference_as_percent_of_the_mean_size": 5.2, "mean_absolute_difference_in_changes_between_members_as_percent_of_their_mean_size": 11.1}, "r²SCAN-D4 against ωB97M-V": {"on_each_member's_sign": {"agree": 2, "disagree": 0}, "on_each_pair's_order": {"agree": 1, "disagree": 0}, "mean_difference": 0.05, "mean_absolute_difference_as_percent_of_the_mean_size": 0.5, "mean_absolute_difference_in_changes_between_members_as_percent_of_their_mean_size": 5.6}, "LC-ωPBE-D3(BJ) against ωB97M-V": {"on_each_member's_sign": {"agree": 2, "disagree": 0}, "on_each_pair's_order": {"agree": 1, "disagree": 0}, "mean_difference": 1.2, "mean_absolute_difference_as_percent_of_the_mean_size": 12.4, "mean_absolute_difference_in_changes_between_members_as_percent_of_their_mean_size": 11.1}}}, {"quantity": "the product's shortest bond from the centre to that ligand, in Å", "methods_and_checks": ["B3LYP-D4 in C-PCM water, with no outer waters. Each species' form was chosen by ωB97M-V, allowing for outer waters, and so needn't be its lowest without them, or in another method."], "members": [{"member": "n = 1", "note": "In [Mn(C₂H₄NO₂)(H₂O)₄]⁺.", "B3LYP-D4": 2.137}, {"member": "n = 2", "note": "In [Mn(C₂H₄NO₂)₂(H₂O)₂].", "B3LYP-D4": 2.172}]}]}